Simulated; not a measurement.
{"material": "amorphous Co₆₁B₂₀P₁₉", "nominal_atomic_percent": {"B": 20.0, "Co": 61.0, "P": 19.0}, "how_its_cells_were_made": "The learned potential PET-OMat-S 1.0 cooled 4 melts of about 100 atoms (starting temperature 2400 to 2500 K) at 67 to 69 K/ps, with its pressure corrected to DFT's, to 45% of their starting temperature, and then to 300 K in a few ps. VASP, in r²SCAN at one k-point, with collinear spin from a ferromagnetic start, then relaxed each glass's atoms and volume at 0 K. So fast a quench leaves more disorder than a real glass has, and the composition may really crystallise or unmix.", "cell": "Number 1 of 4. One cell's values scatter about the glass's.", "atoms_in_the_cell": {"B": 20, "Co": 61, "P": 19}, "structure": {"method": "A learned potential's quench, relaxed in r²SCAN by VASP.", "cubic_cell_side_angstrom": 9.94, "positions_angstrom": {"B": [[1.85, 7.34, 3.79], [1.07, 6.97, 5.31], [2.48, 8.28, 9.15], [1.65, 4.69, 0.39], [2.8, 9.83, 1.92], [3.88, 5.51, 8.53], [6.84, 6.55, 0.64], [2.77, 5.87, 1.16], [6.56, 1.07, 3.26], [8.83, 2.2, 1.32], [2.73, 4.56, 6.03], [9.1, 5.28, 2.29], [2.84, 5.92, 7.2], [0.21, 1.95, 0.19], [6.54, 4.05, 2.51], [3.73, 4.7, 3.16], [3.98, 8.41, 1.79], [5.63, 6.29, 6.12], [7.0, 9.89, 1.68], [3.15, 1.68, 1.46]], "Co": [[1.97, 5.16, 4.3], [0.88, 9.29, 3.02], [1.59, 8.92, 5.52], [2.29, 9.82, 7.93], [7.1, 6.89, 4.92], [4.69, 3.08, 2.35], [0.79, 1.79, 8.26], [7.23, 6.96, 7.54], [5.86, 5.51, 9.15], [8.48, 3.35, 2.94], [3.24, 6.86, 5.45], [0.93, 5.57, 6.65], [6.59, 0.78, 5.49], [0.03, 3.88, 1.1], [4.92, 1.05, 7.64], [1.13, 5.85, 2.23], [6.06, 3.23, 8.19], [5.35, 5.28, 4.2], [5.25, 8.51, 5.41], [2.31, 4.01, 7.99], [8.55, 0.73, 2.77], [4.5, 4.76, 6.78], [2.08, 2.67, 0.14], [1.99, 7.92, 1.16], [3.7, 4.45, 0.17], [6.94, 9.0, 3.57], [3.29, 1.06, 5.86], [0.47, 8.42, 8.9], [4.06, 7.05, 0.12], [3.48, 6.64, 2.85], [3.78, 9.5, 0.09], [3.05, 1.38, 3.37], [8.65, 0.47, 0.31], [1.98, 6.29, 9.04], [6.36, 2.95, 4.21], [4.57, 7.11, 7.53], [2.31, 3.68, 2.26], [7.66, 4.71, 0.86], [0.76, 1.81, 2.24], [9.43, 7.77, 6.36], [3.31, 8.92, 3.65], [6.82, 4.65, 6.21], [1.43, 0.3, 0.45], [5.92, 8.13, 1.46], [8.09, 9.37, 7.9], [6.22, 0.03, 9.74], [8.73, 1.64, 6.83], [9.65, 6.5, 0.58], [9.11, 3.75, 5.3], [4.57, 1.9, 0.03], [9.88, 4.74, 8.86], [8.45, 2.79, 9.25], [4.96, 0.41, 2.08], [9.27, 9.9, 5.01], [7.74, 6.75, 2.45], [5.43, 5.52, 1.72], [8.0, 8.03, 9.88], [6.85, 2.07, 1.49], [1.52, 2.97, 5.69], [9.53, 6.2, 4.16], [3.79, 3.39, 4.74]], "P": [[9.39, 6.67, 8.18], [0.66, 3.56, 3.71], [7.37, 8.74, 6.0], [5.41, 7.39, 3.47], [9.81, 8.74, 1.11], [7.66, 4.95, 4.24], [8.26, 1.88, 4.67], [5.75, 3.66, 0.44], [9.93, 3.47, 7.2], [5.34, 2.74, 6.16], [7.12, 1.33, 8.31], [4.81, 0.49, 4.29], [1.34, 1.0, 4.58], [5.89, 7.97, 9.05], [3.03, 1.95, 8.23], [3.49, 8.74, 6.62], [0.21, 9.85, 7.17], [7.68, 4.72, 8.23], [8.99, 8.22, 3.65]]}}, "density": {"method": "The volume that VASP's r²SCAN gave after the learned potential's quench.", "known_error": "Against 31 measured amorphous metals it was 3% high on average, and its root-mean-square error in a change was 9%.", "g_per_cm3": 7.44}}